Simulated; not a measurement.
{"series": "A molecule breaks one of a surface atom's bonds (the etchant: H₂O; the surface: Ge(100)-(2×1), with one OH and one H on each dimer, and every OH on the same side of the row; the site: 2; the bond: to *GeH (a dimer bond); the atom's end groups: (OH); the atom's bonds to the solid: 3)", "what_changes": "the proton's relay", "about": "These values are gathered from the members' own records, and the series may have further members that aren't given here. A pair of members is compared in the methods that have both. The methods disagree on it if two put it in opposite orders, each by more than any stated margin, and it's otherwise too close to tell if one is within that margin. Signs are counted likewise. A percentage is null where the mean size is within the margin. Agreement between methods doesn't show that they're right.", "quantities": [{"quantity": "the adsorption energy, in eV", "methods_and_checks": ["Plane-wave PAW DFT on slabs in VASP 6.6.1, with no zero-point terms. A learned potential proposed the structures, r²SCAN+rVV10 converged them, and any other method is a single point on those. Where 17 saddles from the same search were set against experiments, mostly for small molecules on silicon and metals, r²SCAN+rVV10's energy from the gas was off by 0.38 eV on average (70% of their mean size), and too low in 16. Against seven measured activation energies of eliminations from silanes, halodisilanes and germanes in the gas, r²SCAN+rVV10 with zero-point terms was off by 0.18 eV on average (8%), and missed our mark on the changes between like reactions (0.28 eV off, or about 100% of their mean size). On those molecules ωB97M-V (7%) and CCSD(T) (5%) met our marks. The highest step of one atom's removal didn't predict the measured activation energies of eight whole etches of Si and SiO₂, and missed our mark. Three of those, all by halogens or their atoms, had a stage for which no path to a stable product was found, and the other five were off by 0.8 eV on average (about 80%). These checks, and any counts of repeated searches, are from calculations in our DFT code, another code. The quickest 26 of 28 steps that were searched afresh in both codes had the same sort of outcome, though in one a search found only a part of the path. Their r²SCAN+rVV10 barriers and other energies differed by a mean 0.018 eV (under 2%), and by at most 0.05 eV but for two reaction energies (0.13 and 0.28 eV), whose searches probably found different products. The other 2 weren't compared. RPBE has no dispersion term, so can put a state that dispersion binds, as it does a large adsorbed molecule, far too high. The methods' agreement is therefore also counted without it. A value “on a cluster” is a hybrid's on the slab, corrected to the named method on a cluster that is cut from it, and so isn't independent of that hybrid's."], "members": [{"member": "H₂O", "note": "Its own record lists a doubt.", "r²SCAN+rVV10": -1.43, "HSE06-D3(BJ)": -1.33, "rev-vdW-DF2": -1.32, "RPBE": -0.53, "ωB97M-V on a cluster": -1.31}, {"member": "none", "r²SCAN+rVV10": -0.7, "HSE06-D3(BJ)": -0.62, "rev-vdW-DF2": -0.67, "RPBE": -0.3, "ωB97M-V on a cluster": -0.62}], "agreement": {"margin": 0.03, "all methods but RPBE and ωB97M-V on a cluster": {"on_each_member's_sign": {"agree": 2, "disagree": 0}, "on_each_pair's_order": {"agree": 1, "disagree": 0}}, "all methods": {"on_each_member's_sign": {"agree": 2, "disagree": 0}, "on_each_pair's_order": {"agree": 1, "disagree": 0}}, "HSE06-D3(BJ) against r²SCAN+rVV10": {"on_each_member's_sign": {"agree": 2, "disagree": 0}, "on_each_pair's_order": {"agree": 1, "disagree": 0}, "mean_difference": 0.09, "mean_absolute_difference_as_percent_of_the_mean_size": 8.5, "mean_absolute_difference_in_changes_between_members_as_percent_of_their_mean_size": 2.7}, "rev-vdW-DF2 against r²SCAN+rVV10": {"on_each_member's_sign": {"agree": 2, "disagree": 0}, "on_each_pair's_order": {"agree": 1, "disagree": 0}, "mean_difference": 0.07, "mean_absolute_difference_as_percent_of_the_mean_size": 6.6, "mean_absolute_difference_in_changes_between_members_as_percent_of_their_mean_size": 11.0}, "RPBE against r²SCAN+rVV10": {"on_each_member's_sign": {"agree": 2, "disagree": 0}, "on_each_pair's_order": {"agree": 1, "disagree": 0}, "mean_difference": 0.65, "mean_absolute_difference_as_percent_of_the_mean_size": 61.0, "mean_absolute_difference_in_changes_between_members_as_percent_of_their_mean_size": 68.5}, "ωB97M-V on a cluster against r²SCAN+rVV10": {"on_each_member's_sign": {"agree": 2, "disagree": 0}, "on_each_pair's_order": {"agree": 1, "disagree": 0}, "mean_difference": 0.1, "mean_absolute_difference_as_percent_of_the_mean_size": 9.4, "mean_absolute_difference_in_changes_between_members_as_percent_of_their_mean_size": 5.5}}}, {"quantity": "the reaction energy, in eV", "methods_and_checks": ["Plane-wave PAW DFT on slabs in VASP 6.6.1, with no zero-point terms. A learned potential proposed the structures, r²SCAN+rVV10 converged them, and any other method is a single point on those. Where 17 saddles from the same search were set against experiments, mostly for small molecules on silicon and metals, r²SCAN+rVV10's energy from the gas was off by 0.38 eV on average (70% of their mean size), and too low in 16. Against seven measured activation energies of eliminations from silanes, halodisilanes and germanes in the gas, r²SCAN+rVV10 with zero-point terms was off by 0.18 eV on average (8%), and missed our mark on the changes between like reactions (0.28 eV off, or about 100% of their mean size). On those molecules ωB97M-V (7%) and CCSD(T) (5%) met our marks. The highest step of one atom's removal didn't predict the measured activation energies of eight whole etches of Si and SiO₂, and missed our mark. Three of those, all by halogens or their atoms, had a stage for which no path to a stable product was found, and the other five were off by 0.8 eV on average (about 80%). These checks, and any counts of repeated searches, are from calculations in our DFT code, another code. The quickest 26 of 28 steps that were searched afresh in both codes had the same sort of outcome, though in one a search found only a part of the path. Their r²SCAN+rVV10 barriers and other energies differed by a mean 0.018 eV (under 2%), and by at most 0.05 eV but for two reaction energies (0.13 and 0.28 eV), whose searches probably found different products. The other 2 weren't compared. RPBE has no dispersion term, so can put a state that dispersion binds, as it does a large adsorbed molecule, far too high. The methods' agreement is therefore also counted without it. A value “on a cluster” is a hybrid's on the slab, corrected to the named method on a cluster that is cut from it, and so isn't independent of that hybrid's. A relay comes back unchanged, so it can't change this energy. Any differences here only show which forms of the surface and the product each case's search found."], "members": [{"member": "H₂O", "note": "Its own record lists a doubt.", "r²SCAN+rVV10": -0.19, "HSE06-D3(BJ)": -0.06, "rev-vdW-DF2": -0.08, "RPBE": 0.48, "ωB97M-V on a cluster": -0.18}, {"member": "none", "r²SCAN+rVV10": -0.23, "HSE06-D3(BJ)": -0.08, "rev-vdW-DF2": -0.14, "RPBE": 0.41, "ωB97M-V on a cluster": -0.2}], "agreement": {"margin": 0.03, "all methods but RPBE and ωB97M-V on a cluster": {"on_each_member's_sign": {"agree": 2, "disagree": 0}, "on_each_pair's_order": {"agree": 0, "disagree": 0, "too_close_to_tell": 1}}, "all methods": {"on_each_member's_sign": {"agree": 0, "disagree": 2}, "on_each_pair's_order": {"agree": 0, "disagree": 0, "too_close_to_tell": 1}}, "HSE06-D3(BJ) against r²SCAN+rVV10": {"on_each_member's_sign": {"agree": 2, "disagree": 0}, "on_each_pair's_order": {"agree": 0, "disagree": 0, "too_close_to_tell": 1}, "mean_difference": 0.14, "mean_absolute_difference_as_percent_of_the_mean_size": 66.7, "mean_absolute_difference_in_changes_between_members_as_percent_of_their_mean_size": 50.0}, "rev-vdW-DF2 against r²SCAN+rVV10": {"on_each_member's_sign": {"agree": 2, "disagree": 0}, "on_each_pair's_order": {"agree": 1, "disagree": 0}, "mean_difference": 0.1, "mean_absolute_difference_as_percent_of_the_mean_size": 47.6, "mean_absolute_difference_in_changes_between_members_as_percent_of_their_mean_size": 50.0}, "RPBE against r²SCAN+rVV10": {"on_each_member's_sign": {"agree": 0, "disagree": 2}, "on_each_pair's_order": {"agree": 1, "disagree": 0}, "mean_difference": 0.655, "mean_absolute_difference_as_percent_of_the_mean_size": 311.9, "mean_absolute_difference_in_changes_between_members_as_percent_of_their_mean_size": 75.0}, "ωB97M-V on a cluster against r²SCAN+rVV10": {"on_each_member's_sign": {"agree": 2, "disagree": 0}, "on_each_pair's_order": {"agree": 0, "disagree": 0, "too_close_to_tell": 1}, "mean_difference": 0.02, "mean_absolute_difference_as_percent_of_the_mean_size": 9.5, "mean_absolute_difference_in_changes_between_members_as_percent_of_their_mean_size": 50.0}}}]}